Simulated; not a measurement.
{"subject": "Segregation of H as an interstitial to the Σ3 (112)[1-10] symmetric tilt boundary of CoSi2 (fluorite)", "series": ["Guests as interstitials at the Σ3 (112)[1-10] symmetric tilt boundary of CoSi2 (fluorite), in which the guest changes", "H as an interstitial at the grain boundaries of CoSi2 (fluorite), in which the boundary changes"], "method": "Plane-wave PAW r²SCAN, at a cutoff of 510 eV, with no spin–orbit coupling, zero-point energy or entropy. The periodic cell has 198 sites and one guest for every 1.04 nm² of the boundary, 9.2 Å from its images. Its size is fixed, and its second boundary, whose atoms are held, is 12.1 Å away. The learned potential PET-MAD proposed forms at the boundary from 66 starts. r²SCAN relaxed 7 of those forms, mostly the likeliest to be lowest. The perfect crystal, in a cell of 96 sites, was searched likewise. Throughout, the perfect crystal included, the guest is an added atom. It may prefer another sort of site, which isn't compared here. A guest beside a vacancy wasn't tried, and a large one may lie lower there. Relaxations ran to 0.015 eV/Å, looser than the program's default, on 4 k-points with a Gaussian smearing of 0.25 eV. Each energy is a single point on 24 k-points, at a smearing of 0.15 eV, with a search for lower electronic states, extrapolated to no smearing. In those the program solves a few k-points and interpolates to the rest, which isn't its default, and the search's trials take a coarser mesh. The other cells' meshes are about as dense. The other methods are such single points on r²SCAN's lowest structures, scaled to their own volume of CoSi2: PBEsol (480 eV, lengths × 0.9993) and RPBE (480 eV, lengths × 1.0144). Neighbours are an element's atoms up to 1.25 times as far as its nearest. A segregation energy is a form's energy less that of the guest's lowest form in the perfect crystal, so a negative one means that the boundary binds it. Whether the guest would dissolve or precipitate isn't tested.", "known_errors": "In our tests on 6 cases in conducting compounds, twice the area moved the lowest segregation energy by 0.03 eV on average (3% of the mean size, and at most 0.05 eV), and the change in the work of separation by 0.02 eV on average (2% of the mean size, and at most 0.03 eV). Harder searches on other potentials found a form over 0.05 eV lower, in the bulk or at the boundary, in 1 of 20 random cases, and on the faces in 1 of 20. The wider cells were of NiAl, RuAl and TiN, the searches were in those, ZrN and TaN, and neither had a silicide or an antisite. An added guest in a conducting compound has many forms. ", "lab_check": "Too few measurements could be compared to pass or fail our segregation energies in conducting compounds. Against the only one, a loosely measured free energy in NiAl, r²SCAN bound the guest too strongly, by 438% of the measured size.", "clean_boundary": {"method": "r²SCAN", "crystal": "fluorite", "sigma": 3, "disorientation_deg": 60.0, "energy_J_m2": 0.712, "excess_volume_A": 0.14, "work_of_separation_J_m2": 3.52, "roomiest_hole_radius_A": 2.33, "roomiest_hole_radius_in_the_bulk_A": 2.3, "repeat_in_coincidence_cells": 1, "found_by": "A search of 869 trials on interatomic potentials, ranked by the learned PET-MAD, varied the grains' slide, the boundary's number of atoms and its repeat, at the crystal's composition. r²SCAN relaxed the lowest candidates, and this is the lowest of those that ended soundly, or the simplest that ties with it."}, "in_the_perfect_crystal": [{"form": "interstitial", "r²SCAN": {"nearest_site_of_the_clean_cell_A": 1.56, "guest_to_neighbours_A": {"Co": [1.45], "Si": [1.99, 1.99, 2.0, 2.0]}, "guest_Voronoi_volume_A3": 8.6, "largest_move_of_the_host_A": 0.11, "guest_Bader_charge_e": -0.3}}], "at_the_boundary": [{"form": "interstitial, 0.2 Å from the plane", "such_places_per_nm2": 5.78, "r²SCAN": {"nearest_site_of_the_clean_cell_A": 1.64, "guest_to_neighbours_A": {"Co": [1.52], "Si": [1.77]}, "guest_Voronoi_volume_A3": 11.2, "largest_move_of_the_host_A": 0.13, "guest_Bader_charge_e": -0.38, "segregation_energy_eV": -0.46}}, {"form": "interstitial, on the plane", "such_places_per_nm2": 5.78, "r²SCAN": {"nearest_site_of_the_clean_cell_A": 1.52, "guest_to_neighbours_A": {"Co": [1.58, 1.6], "Si": [1.91, 1.96]}, "guest_Voronoi_volume_A3": 8.6, "largest_move_of_the_host_A": 0.22, "guest_Bader_charge_e": -0.3, "segregation_energy_eV": -0.27}}, {"form": "interstitial, on the plane", "such_places_per_nm2": 2.89, "r²SCAN": {"nearest_site_of_the_clean_cell_A": 1.98, "guest_to_neighbours_A": {"Si": [1.7, 1.7]}, "guest_Voronoi_volume_A3": 11.2, "largest_move_of_the_host_A": 0.32, "guest_Bader_charge_e": -0.68, "segregation_energy_eV": -0.25}}, {"form": "interstitial, 0.5 Å from the plane", "such_places_per_nm2": 5.78, "r²SCAN": {"nearest_site_of_the_clean_cell_A": 1.29, "guest_to_neighbours_A": {"Co": [1.55], "Si": [1.7, 1.78]}, "guest_Voronoi_volume_A3": 10.4, "largest_move_of_the_host_A": 0.49, "guest_Bader_charge_e": -0.6, "segregation_energy_eV": -0.22}}, {"form": "interstitial, 1.0 Å from the plane", "such_places_per_nm2": 2.89, "r²SCAN": {"nearest_site_of_the_clean_cell_A": 1.33, "guest_to_neighbours_A": {"Si": [1.71, 1.78], "Co": [1.77, 1.78]}, "guest_Voronoi_volume_A3": 9.9, "largest_move_of_the_host_A": 0.44, "guest_Bader_charge_e": -0.53, "segregation_energy_eV": -0.21}}], "lowest_form": {"segregation_energy_eV": {"r²SCAN": -0.46, "PBEsol": -0.44, "RPBE": -0.43}, "agreement": "The methods agree on the sign. In r²SCAN, PBEsol and RPBE the boundary binds the guest. They span 0.03 eV, or 7% of the largest."}, "cohesion": {"method": "The cell is parted at the weakest cut that was found for the clean boundary (others may be as weak) by 13 Å of vacuum, with a dipole correction, and relaxed. The change in the work of separation is the guest's energy on the faces less that in its lowest form at the boundary (Rice and Wang's measure), so a positive one strengthens it and a negative one embrittles it. This is ideal brittle parting, with no plasticity, and it matters only as far as the guest gathers there. r²SCAN relaxed 5 of the potential's forms on the faces.", "lab_check": "Too few measurements could be compared to pass or fail our changes to cohesion in conducting compounds. r²SCAN had the right sign for 0 of 2 guests that mechanical tests find to strengthen NiAl's boundaries, or for 2 of 2 with the guest left where the cut finds it. No other compound was checked.", "doubts": ["Some of these results are doubtful; see the notes after them."], "with_the_guest_in_its_lowest_form_on_or_just_under_either_face": {"form": "added, 0.4 Å beyond the outermost plane of a face that ends in Si", "r²SCAN": {"guest_to_neighbours_A": {"Si": [1.49]}, "largest_move_of_the_host_A": 0.23, "guest_Bader_charge_e": -0.67, "change_in_work_function_eV": 0.03, "segregation_energy_eV": -1.53}, "change_in_work_of_separation_eV_per_guest": {"r²SCAN": -1.07, "PBEsol": -0.83, "RPBE": -1.01}, "at_this_coverage": {"r²SCAN": {"J_m2": -0.17, "percent_of_the_clean_work": -4.7}}, "agreement": "The methods agree on the sign. In r²SCAN, PBEsol and RPBE it lowers the work of separation of the boundary. They span 0.24 eV, or 22% of the largest."}, "with_the_guest_left_where_that_cut_finds_it": "the same form", "notes_on_the_results": {"doubts": ["So its faces are metastable, and the value of a guest that disturbs them is unsure by up to about 0.9 eV."]}}, "structure": {"about": "The lowest form at the boundary, relaxed in r²SCAN, in Å, from the guest outwards. The boundary is normal to z.", "cell": [[11.276, 0.0, 0.0], [0.0, 9.207, 0.0], [0.0, 0.0, 24.144]], "atoms": "H 0.00 0.00 0.00; Co -1.10 1.06 0.05; Si -1.20 -1.30 0.12; Si 0.72 1.67 1.38; Si 0.70 2.11 -1.14; Si -1.22 0.10 2.31; Si -1.21 0.65 -2.26; Si 0.65 -2.47 -1.23; Co 2.58 1.17 0.05; Si 2.56 -1.24 0.14; Co -1.24 -1.65 -2.13; Si 0.66 -3.00 1.13; Co -1.23 -2.21 2.16; Si 2.55 0.12 2.25; Si 0.66 -0.86 -3.26; Si 2.55 0.68 -2.23; Co 0.67 0.79 3.41; Co 2.53 -1.60 -2.09; Co 0.67 1.44 -3.29; Si -1.20 3.46 0.06; Si -3.04 1.57 1.35; Si 0.66 -1.50 3.36; Si -3.06 2.07 -1.10; Co 2.54 -2.21 2.16; Si -3.10 -2.49 -1.22; Co 0.66 3.95 1.35; Si 2.53 3.52 0.03; Si -3.10 -3.06 1.14; Si -3.10 -0.86 -3.26; Co 0.66 4.46 -1.02; Co -3.10 0.78 3.43; Si 0.66 3.14 3.46; Si -1.22 -4.01 -2.15; Co -3.09 1.45 -3.27; Si -3.10 -1.51 3.36; Si 4.46 1.58 1.36; Si -1.21 1.58 4.52; Si 0.67 3.75 -3.24; Si 4.44 2.10 -1.11; Si -1.21 2.21 -4.37; Co -4.93 1.13 0.06; Si -1.22 -2.39 -4.33; Si -4.96 -1.26 0.15; Co -3.11 3.88 1.33; Si 2.54 -3.99 -2.14; Si 4.42 -2.46 -1.21; Si -1.23 -4.54 2.39; Si 2.55 1.58 4.52; Si -4.96 0.10 2.26; Si -1.22 -3.00 4.42; Si 4.42 -3.04 1.13; Si -4.97 0.68 -2.23; Co -3.08 4.43 -1.02; Si 2.55 2.22 -4.37; Si 2.54 -2.38 -4.31; Si 0.67 0.69 -5.46; Si 4.42 -0.85 -3.25; Si -3.10 3.11 3.45; Si 0.67 0.04 5.58; Co -4.98 -1.61 -2.08; Co 4.43 0.77 3.42; Co 0.67 -1.61 -5.40; Co 4.43 1.46 -3.27; Si 2.55 -4.53 2.39; Si 4.42 -1.51 3.36; Si -3.09 3.74 -3.24; Co -4.98 -2.23 2.16; Si 2.54 -2.99 4.42; Co 0.66 -2.26 5.52; Co 4.42 3.89 1.32; Si -4.97 3.51 0.02; Co -1.22 3.89 4.53; Si -3.09 0.69 -5.46; Co -1.21 4.52 -4.31; Co 4.42 4.47 -1.02; Si -3.10 0.04 5.59; Si 4.42 3.11 3.44; Co -3.10 -1.61 -5.40; Co 2.55 3.90 4.53; Si 4.43 3.75 -3.23; Si -1.21 -0.84 -6.49; Si 0.67 -3.91 -5.39; Co -3.10 -2.26 5.52; Si -4.97 -4.00 -2.14; Co 2.55 4.53 -4.30; Co -1.21 1.46 -6.55; Co -1.21 0.80 6.69; Si -1.22 -1.50 6.61; Si -4.98 1.58 4.53; Si -4.97 2.22 -4.36; Si -4.97 -2.38 -4.30; Si 2.55 -0.84 -6.49; Si 4.43 0.70 -5.45; Si 4.42 0.04 5.59; Co 4.42 -1.61 -5.39; Si -4.98 -4.55 2.38; Co 2.55 1.47 -6.55; Co 2.54 0.80 6.69; Si 2.54 -1.50 6.61; Si 0.66 -4.56 5.60; Si -4.98 -3.00 4.42; Si -3.09 -3.92 -5.40; Co 4.42 -2.26 5.52; Si -1.22 3.11 6.68; Si -1.21 3.76 -6.49; Co -4.98 3.89 4.52; Si 2.54 3.11 6.68; Si -3.10 -4.56 5.60; Si 2.55 3.77 -6.48; Si 0.67 -2.37 -7.57; Si 0.66 1.57 7.78; Co -4.97 4.53 -4.30; Si 0.67 2.21 -7.65; Si 4.43 -3.91 -5.39; Si -4.98 -0.84 -6.49; Si 0.67 -3.04 7.70; Co -4.97 1.47 -6.55; Co -4.97 0.80 6.69; Si -4.98 -1.50 6.62; Si 4.42 -4.56 5.60; Si -3.09 -2.37 -7.57; Si -3.09 1.56 7.78; Si -3.09 2.21 -7.65; Co 0.67 3.86 7.77; Si -1.21 0.72 -8.72; Co 0.67 4.53 -7.56; Si -3.09 -3.04 7.70; Co -1.21 -1.56 -8.66; Si -4.97 3.10 6.68; Si -1.21 0.03 8.82; Si -4.97 3.77 -6.48; Si 4.42 -2.37 -7.56; Si 4.42 1.57 7.78; Si 2.55 0.72 -8.71; Si 4.43 2.21 -7.65; Co -1.21 -2.27 8.78; Co 2.55 -1.56 -8.66; Si 2.55 0.03 8.82; Co -3.09 3.86 7.77; Co -3.09 4.52 -7.56; Si 4.43 -3.04 7.70; Co 2.55 -2.27 8.78; Si -1.21 -3.90 -8.64; Co 4.42 3.86 7.77; Si 2.55 -3.90 -8.64; Co 4.43 4.53 -7.55; Si 0.67 -0.89 -9.81; Si 0.67 -1.50 9.81; Si -1.21 -4.57 8.84; Co 0.67 1.45 -9.90; Co 0.67 0.78 10.01; Si -4.97 0.72 -8.71; Co -4.97 -1.56 -8.66; Si -4.97 0.03 8.83; Si 2.54 -4.57 8.84; Si -3.09 -0.89 -9.81; Co -4.97 -2.28 8.78; Si -3.09 -1.50 9.81; Si 0.67 3.77 -9.70; Si 0.67 3.17 9.93; Co -3.09 1.45 -9.90; Co -3.09 0.77 10.01; Si -4.97 -3.90 -8.64; Si 4.42 -0.89 -9.81; Si -3.09 3.77 -9.70; Si 4.43 -1.50 9.82; Si -3.09 3.17 9.93; Co 4.43 1.45 -9.90; Co 4.43 0.78 10.01; Si -1.21 -2.36 -10.73; Si -1.21 1.65 10.86; Si -4.97 -4.57 8.84; Si -1.21 2.26 -10.94; Si 2.55 -2.36 -10.73; Si 2.55 1.65 10.86; Si 4.43 3.77 -9.70; Si 4.43 3.17 9.93; Si -1.21 -2.90 10.96; Si 2.55 2.26 -10.94; Si 2.55 -2.90 10.96; Co -1.21 4.54 -10.76; Co -1.21 3.93 11.05; Si 0.67 0.48 -11.91; Co 2.55 4.54 -10.76; Co 2.55 3.93 11.05; Si -4.97 -2.36 -10.73; Si -4.97 1.65 10.86; Co 0.67 -1.91 -12.04; Si -4.97 2.26 -10.94; Si -3.09 0.48 -11.91; Si -4.97 -2.90 10.96; Co -3.09 -1.91 -12.04; Co -4.97 4.54 -10.76; Si 4.43 0.48 -11.91; Co -4.97 3.93 11.05; Si 0.67 -4.30 -12.06; Co 4.43 -1.91 -12.04; Si -3.09 -4.30 -12.06; Si 4.43 -4.30 -12.06"}, "run_times": ["relaxations with the learned potential PET-MAD, which propose the guest's sites, 3 runs (96 to 198 atoms): 178 to 545 s each on 16 vCPUs (AMD EPYC, Intel Xeon).", "r²SCAN relaxation, 12 runs (96 to 199 atoms): 70 to 1,034 s each on 8 vCPUs (AMD EPYC, Intel Xeon).", "r²SCAN single point, with a search for lower electronic states, in the DFT code, 2 runs (96 to 97 atoms): 477 to 479 s each on 8 vCPUs (AMD EPYC).", "PBEsol stresses of the perfect crystal, for its lattice, in the DFT code (3 atoms): 6 s on 16 vCPUs (AMD EPYC).", "PBEsol single point, with a search for lower electronic states, in the DFT code, 2 runs (96 to 97 atoms): 230 to 275 s each on 8 vCPUs (AMD EPYC).", "RPBE stresses of the perfect crystal, for its lattice, in the DFT code (3 atoms): 6 s on 16 vCPUs (AMD EPYC).", "RPBE single point, with a search for lower electronic states, in the DFT code, 2 runs (96 to 97 atoms): 225 to 246 s each on 8 vCPUs (AMD EPYC).", "r²SCAN single point, with a search for lower electronic states, in the DFT code, 6 runs (198 to 199 atoms): 947 to 1,445 s each on 16 vCPUs (AMD EPYC).", "PBEsol single point, with a search for lower electronic states, in the DFT code, 2 runs (198 to 199 atoms): 506 to 749 s each on 16 vCPUs (Intel Xeon).", "RPBE single point, with a search for lower electronic states, in the DFT code, 2 runs (198 to 199 atoms): 655 to 730 s each on 16 vCPUs (AMD EPYC).", "r²SCAN relaxation, 5 runs (198 to 199 atoms): 14 to 17 s each on one H200.", "r²SCAN relaxation, 2 runs (199 atoms): 327 to 359 s each on 16 vCPUs (AMD EPYC).", "r²SCAN single point, with a search for lower electronic states, in the DFT code, 3 runs (198 to 199 atoms): 78 to 138 s each on one H200.", "PBEsol single point, with a search for lower electronic states, in the DFT code, 2 runs (198 to 199 atoms): 45 to 49 s each on one H200.", "RPBE single point, with a search for lower electronic states, in the DFT code, 2 runs (198 to 199 atoms): 46 to 49 s each on one H200."]}